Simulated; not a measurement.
{"material": "amorphous SiO₂/largely crystalline HfO₂ with an oxide layer of 50% Sn and 50% Te", "family": "dipole layers between amorphous silica and largely crystalline hafnia", "design": {"dopant": "Sn", "codopant": "Te", "share": 50}, "added_cations_1e14_per_cm2": {"Sn": 3.63, "Te": 3.63}, "method": "Learned potentials made this structure. NEP89 quenched the two films, and PET-MAD relaxed them, and then, with every mass set to 25 u, melted the middle of the stack at 5000 K, held it at 3200 K for 4.5 ps, cooled it to 1400 K in 9 ps and then to 100 K, and relaxed it. r²SCAN at 500 eV (PAW, Γ point, dipole correction) then relaxed it for up to 12 steps, towards 0.12 eV/Å. Atoms tagged 0 stayed where the potentials put them, and those tagged 2 moved as one body. The undoped stacks' and crystalline oxides' values were calculated beforehand in the DFT code, with the same PAW files. A threshold shift is the vacuum step of a blank, which is the same stack with a layer of HfO₂, less this stack's.", "check_against_measurements": "This method missed its check: for six elements, differences between mean shifts were 0.32 V off, where 0.25 was allowed and predicting no change gives 0.44. That supports a large change's direction, and not its size. The other quantities are unchecked. No measured shift was compared for Sn. No measured shift was compared for Te.", "limits": "There is no silicon channel, gate metal or fixed charge, and the layer was put at the interface by hand. The potentials have no explicit long-range electrostatics. PET-MAD's energies favour large dipoles more than r²SCAN's do, so it probably exaggerates differences between layers. The slab's free faces can set its gap. The melt's height is fixed by an assumed volume for each oxide, which the added thickness mostly repeats.", "note": "This is one small glass. Its step scatters from glass to glass by 0.6 to 1.2 V, depending on the layer, so only the mean of many is a prediction. A state's shares are as the DFT code divides it among the atoms, and another division would give other shares.", "zero_of_the_shifts": "The blank only adds HfO₂ to HfO₂, which should shift nothing, yet its vacuum step lies 0.26 ± 0.05 V from that of the stack with no layer, for an unknown cause. So the zero of these shifts is unsure by about that much, and those from the blank were mostly more negative than the measured ones.", "threshold_shift_of_all_cells_V": {"mean": -0.39, "standard_error": 0.078, "cells": 126, "mean_from_the_stack_with_no_layer": -0.134}, "r2SCAN": {"vacuum_step_hafnia_less_silica_eV": -3.237, "slab_gap_eV": 1.791, "highest_filled_state_shares": {"O": 0.94, "Si": 0.05, "Hf": 0.0, "Te": 0.01, "Sn": 0.0}, "lowest_empty_state_shares": {"O": 0.57, "Si": 0.01, "Hf": 0.07, "Te": 0.02, "Sn": 0.34}, "threshold_shift_V": 1.678, "largest_force_left_eV_per_angstrom": 0.083, "dopants": {"Sn": {"effective_coordination_number": 4.98, "oxygen_bond_angstrom": 2.031, "share_of_its_oxygens_on_Si": 0.11, "share_of_its_oxygens_on_Hf": 0.61}, "Te": {"effective_coordination_number": 3.03, "oxygen_bond_angstrom": 1.893, "share_of_its_oxygens_on_Si": 0.38, "share_of_its_oxygens_on_Hf": 0.38}}, "Si_O_Si_bridges": 44, "oxygens_on_one_Si": 9, "O_O_bonds": 0}, "structure_from_the_learned_potentials": {"cell_angstrom": [10.5, 10.5, 30.0], "elements": "O O Si O O O O Si Si O O Si O O O Si O O Si Si Si O O Si O O O Si O O Si Si O O O O O Si Si O O O Si Si O O Si O O Si O O O O O O O O O Si O Si Si O O O O Si Si O O Si O Hf O Hf O Hf Hf O O Hf Hf O O O O Hf O O O O O O O Hf O Hf O Hf O Hf O O Hf O O Hf O O O Hf O Hf O O O O O Hf O O O Hf O O O O Hf Hf O Hf Hf Hf O O O Hf O O O O O Hf Te O O O O Te O O Te O Sn O O O O O O O Te Sn O Sn Sn O", "tags": "011101000101001110010010000011001100010010101110111010100001101011110111112211121121222211222112111112122111222222221111121112121221121222211222111111111111111111111111", "positions_angstrom": [[2.293, 9.936, 7.289], [7.431, 0.807, 10.361], [4.75, 8.376, 11.066], [0.548, 6.367, 9.933], [10.026, 10.475, 7.494], [9.766, 2.944, 17.094], [7.614, 9.796, 6.185], [3.198, 8.731, 6.694], [0.568, 2.601, 8.762], [3.966, 2.818, 14.482], [9.346, 1.275, 5.397], [5.902, 8.148, 13.867], [1.461, 1.271, 8.77], [9.196, 4.045, 5.528], [5.742, 2.886, 12.548], [5.135, 5.628, 9.421], [5.866, 9.45, 10.684], [6.15, 9.936, 8.341], [1.002, 10.329, 8.188], [6.55, 4.011, 11.718], [3.392, 6.002, 7.571], [3.493, 7.612, 7.847], [6.865, 5.193, 12.795], [0.441, 7.893, 5.894], [5.853, 1.203, 6.379], [0.282, 7.858, 7.536], [1.754, 5.787, 7.637], [6.083, 5.442, 6.836], [1.088, 5.919, 12.453], [4.402, 0.884, 10.13], [0.398, 6.431, 8.346], [9.341, 2.633, 6.318], [5.699, 4.6, 10.502], [4.04, 0.859, 12.714], [2.081, 8.043, 5.622], [0.166, 2.857, 7.22], [4.703, 9.292, 6.213], [1.849, 2.714, 11.306], [6.062, 10.117, 6.724], [10.09, 9.16, 5.313], [3.213, 3.299, 11.954], [6.029, 2.026, 8.84], [10.027, 1.889, 13.19], [9.2, 10.286, 6.089], [0.772, 9.424, 9.523], [1.38, 3.457, 9.929], [3.432, 0.31, 11.27], [9.614, 5.577, 7.75], [1.985, 1.096, 11.248], [4.237, 2.452, 12.925], [9.641, 2.272, 9.537], [6.267, 6.156, 8.279], [4.948, 7.903, 12.63], [4.55, 5.86, 6.369], [7.402, 7.682, 13.454], [10.116, 6.56, 5.382], [7.469, 5.895, 6.063], [5.995, 3.833, 6.84], [8.076, 2.392, 7.297], [5.949, 0.446, 9.637], [9.225, 3.104, 13.914], [9.087, 5.544, 6.174], [8.506, 1.956, 10.637], [3.85, 4.76, 8.54], [10.495, 8.286, 11.786], [3.314, 9.2, 11.146], [4.648, 6.966, 10.23], [0.108, 6.706, 11.445], [6.465, 2.39, 7.322], [7.91, 3.373, 11.146], [9.14, 6.038, 11.919], [8.045, 6.24, 13.141], [6.511, 4.685, 21.017], [8.247, 0.898, 20.596], [4.727, 0.543, 22.678], [8.219, 1.805, 24.256], [4.777, 9.674, 19.157], [1.139, 6.188, 20.536], [2.924, 3.469, 19.442], [6.465, 2.956, 24.685], [1.258, 2.243, 18.995], [6.664, 8.846, 19.158], [9.965, 4.391, 23.154], [1.669, 1.642, 16.094], [4.726, 5.793, 22.672], [9.972, 0.514, 24.631], [1.215, 0.548, 22.673], [4.721, 7.052, 24.254], [6.596, 3.15, 17.236], [8.936, 5.797, 14.418], [9.974, 8.206, 24.684], [8.222, 8.521, 22.87], [4.723, 8.52, 22.865], [6.523, 9.904, 21.011], [10.267, 9.812, 17.278], [4.719, 1.805, 24.257], [4.74, 4.59, 19.112], [4.74, 5.903, 20.636], [0.963, 4.503, 15.206], [6.571, 3.421, 19.27], [4.064, 7.369, 17.852], [1.216, 1.806, 24.255], [6.353, 1.923, 20.654], [1.216, 3.272, 22.864], [1.218, 7.056, 24.25], [2.926, 9.841, 21.015], [8.285, 2.285, 19.151], [10.009, 3.412, 19.334], [6.475, 0.515, 24.628], [4.718, 3.267, 22.862], [2.968, 5.763, 24.616], [9.971, 9.643, 23.157], [8.214, 5.798, 22.673], [2.967, 4.386, 23.151], [8.216, 3.272, 22.866], [1.21, 5.796, 22.67], [4.42, 1.806, 18.874], [2.974, 4.694, 21.067], [3.238, 3.221, 17.369], [10.45, 4.78, 13.621], [3.096, 7.138, 20.56], [2.969, 8.203, 24.682], [10.155, 9.952, 20.753], [4.69, 0.671, 20.58], [9.934, 4.704, 20.973], [6.469, 5.763, 24.63], [6.275, 7.158, 20.274], [6.469, 8.205, 24.687], [3.02, 8.609, 19.194], [6.474, 9.638, 23.159], [8.227, 0.548, 22.675], [1.303, 0.833, 20.554], [8.231, 6.115, 20.461], [6.467, 4.39, 23.156], [10.062, 1.987, 20.837], [9.966, 2.957, 24.684], [2.969, 0.514, 24.624], [8.22, 7.053, 24.258], [2.968, 2.955, 24.682], [9.291, 1.279, 11.923], [9.914, 7.218, 20.731], [1.221, 8.523, 22.86], [9.965, 5.764, 24.626], [2.972, 9.639, 23.157], [5.914, 0.036, 16.073], [3.446, 5.518, 15.78], [2.067, 10.377, 18.723], [2.991, 1.973, 20.897], [8.787, 7.851, 9.584], [8.11, 3.216, 16.073], [0.709, 2.942, 12.529], [8.299, 7.55, 18.844], [4.922, 6.226, 16.624], [8.216, 4.74, 19.005], [2.612, 3.655, 15.6], [10.479, 0.774, 14.232], [1.15, 7.782, 18.998], [8.241, 1.317, 15.851], [6.495, 9.081, 17.089], [8.202, 10.117, 19.071], [1.24, 4.774, 19.111], [6.024, 9.714, 14.361], [9.526, 9.276, 10.391], [9.891, 8.8, 19.025], [5.27, 7.366, 15.151], [10.267, 0.94, 16.222], [3.011, 1.152, 17.495], [4.031, 10.343, 16.378]]}, "structure_after_r2SCAN": {"cell_angstrom": [10.5, 10.5, 30.0], "elements": "O O Si O O O O Si Si O O Si O O O Si O O Si Si Si O O Si O O O Si O O Si Si O O O O O Si Si O O O Si Si O O Si O O Si O O O O O O O O O Si O Si Si O O O O Si Si O O Si O Hf O Hf O Hf Hf O O Hf Hf O O O O Hf O O O O O O O Hf O Hf O Hf O Hf O O Hf O O Hf O O O Hf O Hf O O O O O Hf O O O Hf O O O O Hf Hf O Hf Hf Hf O O O Hf O O O O O Hf Te O O O O Te O O Te O Sn O O O O O O O Te Sn O Sn Sn O", "tags": "011101000101001110010010000011001100010010101110111010100001101011110111112211121121222211222112111112122111222222221111121112121221121222211222111111111111111111111111", "positions_angstrom": [[2.293, 9.936, 7.289], [7.465, 0.822, 10.386], [4.845, 8.353, 11.11], [0.663, 6.337, 9.922], [10.026, 10.475, 7.494], [10.619, 2.833, 17.222], [7.614, 9.796, 6.185], [3.198, 8.731, 6.694], [0.568, 2.601, 8.762], [4.214, 3.001, 14.407], [9.346, 1.275, 5.397], [6.205, 8.1, 13.827], [1.461, 1.271, 8.77], [9.196, 4.045, 5.528], [5.847, 2.843, 12.435], [5.151, 5.628, 9.422], [5.947, 9.42, 10.686], [6.15, 9.936, 8.341], [1.002, 10.329, 8.188], [6.653, 4.007, 11.673], [3.392, 6.002, 7.571], [3.493, 7.612, 7.847], [6.996, 5.157, 12.787], [0.441, 7.893, 5.894], [5.853, 1.203, 6.379], [0.282, 7.858, 7.536], [1.754, 5.787, 7.637], [6.083, 5.442, 6.836], [1.272, 5.945, 12.455], [4.468, 0.856, 10.196], [0.398, 6.431, 8.346], [9.341, 2.633, 6.318], [5.804, 4.614, 10.47], [4.086, 0.892, 12.784], [2.081, 8.043, 5.622], [0.166, 2.857, 7.22], [4.703, 9.292, 6.213], [1.949, 2.698, 11.242], [6.062, 10.117, 6.724], [10.09, 9.16, 5.313], [3.298, 3.301, 11.902], [6.029, 2.026, 8.84], [10.228, 1.842, 13.188], [9.2, 10.286, 6.089], [0.781, 9.426, 9.531], [1.422, 3.455, 9.902], [3.508, 0.291, 11.345], [9.614, 5.577, 7.75], [2.063, 1.079, 11.255], [4.345, 2.491, 12.878], [9.685, 2.227, 9.572], [6.267, 6.156, 8.279], [5.15, 7.885, 12.674], [4.55, 5.86, 6.369], [7.676, 7.618, 13.353], [10.116, 6.56, 5.382], [7.469, 5.895, 6.063], [5.995, 3.833, 6.84], [8.076, 2.392, 7.297], [5.994, 0.452, 9.639], [9.466, 3.026, 14.016], [9.087, 5.544, 6.174], [8.574, 1.924, 10.69], [3.85, 4.76, 8.54], [10.535, 8.237, 11.769], [3.413, 9.176, 11.282], [4.68, 6.948, 10.275], [0.253, 6.671, 11.431], [6.465, 2.39, 7.322], [8.036, 3.371, 11.168], [9.337, 5.895, 11.894], [8.244, 6.129, 13.101], [7.425, 4.678, 21.062], [9.121, 0.829, 20.619], [5.646, 0.508, 22.707], [9.138, 1.77, 24.286], [5.654, 9.587, 19.228], [2.042, 6.127, 20.566], [3.834, 3.402, 19.47], [7.384, 2.921, 24.714], [2.162, 2.145, 19.013], [7.559, 8.816, 19.121], [10.884, 4.355, 23.183], [2.272, 1.574, 16.089], [5.646, 5.758, 22.701], [10.891, 0.479, 24.66], [2.135, 0.513, 22.702], [5.64, 7.017, 24.283], [7.367, 3.117, 17.355], [9.134, 5.696, 14.385], [10.894, 8.17, 24.712], [9.142, 8.486, 22.899], [5.643, 8.484, 22.894], [7.458, 9.856, 21.015], [11.121, 9.682, 17.226], [5.639, 1.77, 24.286], [5.624, 4.496, 19.175], [5.634, 5.869, 20.655], [1.272, 4.402, 15.157], [7.5, 3.424, 19.34], [4.89, 7.242, 17.899], [2.136, 1.77, 24.284], [7.183, 1.874, 20.634], [2.135, 3.237, 22.893], [2.138, 7.021, 24.279], [3.82, 9.798, 21.052], [9.17, 2.266, 19.256], [10.919, 3.344, 19.38], [7.395, 0.479, 24.657], [5.638, 3.232, 22.891], [3.888, 5.728, 24.645], [10.891, 9.607, 23.186], [9.134, 5.763, 22.702], [3.887, 4.351, 23.18], [9.136, 3.236, 22.895], [2.13, 5.761, 22.699], [5.095, 1.682, 18.849], [3.879, 4.653, 21.096], [3.918, 3.199, 17.327], [10.709, 4.745, 13.599], [3.996, 7.102, 20.571], [3.888, 8.168, 24.711], [11.032, 9.886, 20.783], [5.545, 0.631, 20.582], [10.848, 4.653, 21.015], [7.389, 5.728, 24.659], [7.168, 7.11, 20.23], [7.388, 8.169, 24.716], [3.893, 8.553, 19.184], [7.394, 9.603, 23.188], [9.146, 0.512, 22.704], [2.194, 0.765, 20.606], [9.141, 6.097, 20.487], [7.387, 4.354, 23.185], [10.974, 1.921, 20.871], [10.886, 2.922, 24.712], [3.888, 0.478, 24.653], [9.14, 7.018, 24.287], [3.887, 2.919, 24.711], [9.359, 1.245, 11.996], [10.824, 7.157, 20.792], [2.141, 8.487, 22.889], [10.885, 5.729, 24.655], [3.892, 9.603, 23.186], [6.463, -0.007, 16.052], [3.702, 5.592, 15.931], [2.823, 10.258, 18.791], [3.871, 1.939, 20.969], [8.898, 7.745, 9.553], [8.941, 3.23, 16.271], [0.8, 2.952, 12.46], [9.222, 7.532, 18.882], [5.383, 6.055, 16.526], [9.15, 4.716, 19.035], [2.953, 3.68, 15.701], [10.897, 0.774, 14.179], [2.02, 7.69, 19.035], [8.92, 1.326, 16.087], [7.233, 9.139, 17.075], [9.104, 10.095, 19.054], [2.142, 4.696, 19.15], [6.391, 9.644, 14.373], [9.551, 9.195, 10.373], [10.808, 8.771, 19.017], [5.694, 7.307, 15.171], [10.9, 0.805, 16.179], [3.594, 1.139, 17.527], [4.643, 10.231, 16.546]]}, "run_times": ["melt and quench of 2 cells with the learned potential PET-MAD, 64 runs (168 atoms): 2,907 to 5,144 s each on 4 vCPUs (AMD EPYC).", "r²SCAN relaxation, 128 runs (168 atoms): 144 to 926 s each on 16 vCPUs (AMD EPYC, Intel Xeon).", "HSE06 single point, 4 runs (168 atoms): 432 to 620 s each on 16 vCPUs (AMD EPYC)."]}